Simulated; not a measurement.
{"formula": "ScCrMn", "space_group": "I2_12_12_1", "property": "Bader charges", "method": {"name": "r²SCAN, with Bader's analysis of the density", "program": "our DFT code", "known_error": "In our tests on over 100 crystals, our DFT code's and VASP's mean charges of an element differed by 0.01 e in the median, and by about 0.3 e at most, in perchlorates, where our DFT code's match a calculation with all the electrons."}, "notes": ["A Bader charge is not an oxidation state: in a salt it's usually smaller, and in an alloy it also counts how the atoms share the space.", "Our own script averages the atoms' charges, and gives any maximum of the density on a bond between two like atoms of a non-metal or metalloid to those atoms.", "Electrons between the atoms, as in an electride, count as an atom's unless the density has a maximum there.", "The remaining notes are on the crystal's structure and ground state.", "r²SCAN puts the magnetic metals Cr, Fe and Co too low in energy beside many of their compounds, so one that has been made can seem unstable, most of all where that element is among its competing phases.", "r²SCAN can give a metal moments that are too large, or that the real one lacks, and can choose the wrong order.", "r²SCAN's large moments on Cr or Mn made several metals' volumes over 5% too large in our tests."], "caution": "The crystal's structure or ground state is in some doubt; see the notes after the results.", "values": {"mean_charges_e": {"Sc": 1.41, "Cr": -0.62, "Mn": -0.79}, "mean_basin_volumes_Å3": {"Sc": 12.9, "Cr": 20.4, "Mn": 20.7}}, "structure": {"cell": {"a": 5.162, "b": 5.402, "c": 7.743}, "sites": [["Sc", "4c", 0, 0.25, 0.1264], ["Cr", "4a", 0.4771, 0, 0.25], ["Mn", "4b", 0.25, 0.7864, 0]], "relaxed_in": "r²SCAN", "starting_structure": "a calculated one from the Alexandria database"}, "ground_state": {"method": "r²SCAN", "program": "our DFT code", "energy_above_hull_meV_per_atom": 51, "magnetic_order": "antiferromagnetic"}, "notes_on_the_results": {"notes": ["The remaining notes are on the crystal's structure and ground state.", "The crystal's relaxation began in space group Imma with 6 atoms in the primitive cell, and didn't keep that symmetry.", "Another structure of this formula, one from the Materials Project in space group Amm2, lies 7 meV per atom below the crystal."]}, "run_times": {"this_property": ["Our DFT code, r²SCAN single point with Bader charges (12 atoms, 500 k-points, spin-polarised): 50 s on 16 vCPUs (AMD EPYC)."]}}